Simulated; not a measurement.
{"material": "amorphous SiO₂/largely crystalline HfO₂ with an oxide layer of 50% Ac and 50% Sn", "family": "dipole layers between amorphous silica and largely crystalline hafnia", "design": {"dopant": "Ac", "codopant": "Sn", "share": 50}, "added_cations_1e14_per_cm2": {"Ac": 3.63, "Sn": 3.63}, "method": "Learned potentials made this structure. NEP89 quenched the two films, and PET-MAD relaxed them, and then, with every mass set to 25 u, melted the middle of the stack at 5000 K, held it at 3200 K for 4.5 ps, cooled it to 1400 K in 9 ps and then to 100 K, and relaxed it. r²SCAN at 500 eV (PAW, Γ point, dipole correction) then relaxed it for up to 12 steps, towards 0.12 eV/Å. Atoms tagged 0 stayed where the potentials put them, and those tagged 2 moved as one body. The undoped stacks' and crystalline oxides' values were calculated beforehand in the DFT code, with the same PAW files. A threshold shift is the vacuum step of a blank, which is the same stack with a layer of HfO₂, less this stack's.", "check_against_measurements": "This method missed its check: for six elements, differences between mean shifts were 0.32 V off, where 0.25 was allowed and predicting no change gives 0.44. That supports a large change's direction, and not its size. The other quantities are unchecked. No measured shift was compared for Ac. No measured shift was compared for Sn.", "limits": "There is no silicon channel, gate metal or fixed charge, and the layer was put at the interface by hand. The potentials have no explicit long-range electrostatics. PET-MAD's energies favour large dipoles more than r²SCAN's do, so it probably exaggerates differences between layers. The slab's free faces can set its gap. The melt's height is fixed by an assumed volume for each oxide, which the added thickness mostly repeats.", "note": "This is one small glass. Its step scatters from glass to glass by 0.6 to 1.2 V, depending on the layer, so only the mean of many is a prediction. A state's shares are as the DFT code divides it among the atoms, and another division would give other shares.", "zero_of_the_shifts": "The blank only adds HfO₂ to HfO₂, which should shift nothing, yet its vacuum step lies 0.26 ± 0.05 V from that of the stack with no layer, for an unknown cause. So the zero of these shifts is unsure by about that much, and those from the blank were mostly more negative than the measured ones.", "threshold_shift_of_all_cells_V": {"mean": -0.503, "standard_error": 0.077, "cells": 111, "mean_from_the_stack_with_no_layer": -0.244}, "r2SCAN": {"vacuum_step_hafnia_less_silica_eV": -1.711, "slab_gap_eV": 2.677, "highest_filled_state_shares": {"Si": 0.03, "O": 0.95, "Hf": 0.0, "Sn": 0.0, "Ac": 0.01}, "lowest_empty_state_shares": {"Si": 0.0, "O": 0.57, "Hf": 0.02, "Sn": 0.37, "Ac": 0.03}, "threshold_shift_V": -0.202, "largest_force_left_eV_per_angstrom": 0.119, "dopants": {"Ac": {"effective_coordination_number": 5.3, "oxygen_bond_angstrom": 2.529, "share_of_its_oxygens_on_Si": 0.5, "share_of_its_oxygens_on_Hf": 0.4}, "Sn": {"effective_coordination_number": 4.53, "oxygen_bond_angstrom": 2.01, "share_of_its_oxygens_on_Si": 0.12, "share_of_its_oxygens_on_Hf": 0.69}}, "Si_O_Si_bridges": 44, "oxygens_on_one_Si": 8, "O_O_bonds": 0}, "structure_from_the_learned_potentials": {"cell_angstrom": [10.5, 10.5, 30.0], "elements": "Si Si O O O O Si Si O Si Si Si O O Si O O O O O Si Si Si O Si Si O O Si Si O Si O O O O O Si Si O O O O O O O O O O O Si O Si O O O Si O O O Si O O O O O O O O Si Si O O O O O O O O Hf Hf O Hf Hf O O Hf O O Hf Hf O O O Hf O O O O O O O Hf O O Hf Hf Hf Hf O O Hf Hf O O O Hf Hf O O O O O O Hf O O Hf Hf O O O O Hf O O Hf O O O Hf O Hf O O Sn O O Ac Ac Ac Ac O O O O Sn O Sn O Sn O O O O O", "tags": "0101000101110111110101010110000011101111000110111011010110100001100110101222221122222221122112121212111111122221122122211121221212122111112211111111111111111111111111", "positions_angstrom": [[0.085, 1.847, 6.426], [0.963, 8.003, 9.356], [5.733, 1.923, 9.089], [8.414, 0.933, 13.856], [9.48, 2.924, 5.795], [9.494, 8.159, 6.366], [8.336, 3.964, 6.422], [9.742, 1.229, 12.951], [6.788, 7.422, 6.137], [3.361, 2.65, 11.446], [6.825, 1.578, 10.196], [5.122, 0.105, 11.882], [6.843, 3.628, 5.848], [3.589, 6.706, 11.735], [4.73, 7.728, 11.365], [0.595, 4.979, 12.093], [6.225, 7.474, 11.916], [9.822, 0.15, 11.749], [8.656, 5.58, 6.318], [8.22, 6.642, 13.477], [0.212, 9.227, 6.718], [0.322, 3.541, 11.504], [4.4, 2.756, 8.694], [6.64, 2.659, 11.394], [8.275, 7.118, 6.798], [8.827, 7.099, 9.846], [1.004, 8.647, 10.875], [4.267, 8.167, 5.355], [3.259, 9.254, 6.105], [3.869, 7.798, 8.474], [1.657, 8.867, 5.994], [5.261, 3.991, 6.108], [4.301, 3.44, 12.543], [8.112, 6.016, 10.804], [10.497, 7.645, 19.02], [4.216, 2.88, 5.483], [4.382, 9.183, 12.101], [6.861, 1.245, 14.244], [7.312, 6.305, 12.226], [3.664, 3.324, 9.995], [1.594, 2.156, 5.877], [10.28, 0.24, 6.23], [2.362, 7.375, 8.901], [4.801, 8.001, 9.764], [0.399, 2.576, 20.518], [8.092, 7.309, 8.418], [8.323, 1.632, 9.603], [9.698, 2.721, 12.374], [1.762, 2.703, 11.621], [3.715, 9.208, 7.676], [5.941, 3.509, 12.571], [8.902, 8.469, 10.737], [5.203, 6.975, 6.034], [3.979, 1.146, 11.419], [8.313, 3.641, 8.003], [6.533, 2.843, 13.956], [10.088, 9.064, 11.677], [0.012, 2.103, 8.028], [10.386, 6.786, 9.443], [4.516, 6.73, 7.474], [3.172, 1.799, 6.154], [5.078, 5.465, 5.409], [3.427, 1.845, 7.765], [1.657, 9.618, 15.196], [10.146, 3.561, 10.021], [3.462, 0.288, 5.598], [4.916, 3.97, 7.721], [6.367, 0.141, 10.829], [6.536, 1.077, 15.789], [9.313, 2.744, 8.896], [1.835, 0.711, 14.709], [0.502, 9.185, 8.336], [9.683, 2.903, 17.026], [4.29, 4.262, 22.832], [1.814, 2.506, 24.59], [4.622, 6.011, 24.644], [9.872, 2.504, 24.644], [1.814, 6.009, 24.591], [5.398, 0.771, 18.966], [9.323, 6.005, 19.168], [3.18, 9.508, 23.117], [7.062, 9.51, 24.588], [5.768, 7.757, 24.218], [0.516, 4.254, 24.22], [4.29, 0.759, 22.833], [1.762, 7.759, 22.631], [0.515, 7.755, 24.218], [3.477, 7.009, 14.715], [7.962, 7.818, 18.861], [0.518, 0.754, 24.22], [8.43, 9.507, 23.117], [6.67, 8.2, 15.95], [5.979, 5.22, 15.827], [9.542, 0.756, 22.832], [4.261, 2.476, 19.411], [7.013, 7.755, 22.631], [0.455, 4.613, 18.589], [1.814, 9.506, 24.59], [10.079, 9.366, 17.135], [7.064, 6.01, 24.591], [8.331, 4.087, 19.063], [5.61, 9.533, 20.818], [6.845, 4.132, 20.47], [5.618, 2.495, 20.894], [2.655, 4.058, 16.045], [1.354, 7.696, 20.582], [1.571, 4.295, 20.492], [3.179, 6.011, 23.117], [5.765, 0.757, 24.219], [4.622, 9.507, 24.644], [7.06, 2.506, 24.589], [4.11, 9.604, 19.279], [9.454, 9.46, 19.128], [9.873, 6.005, 24.642], [1.762, 4.258, 22.634], [0.312, 5.884, 20.755], [8.429, 2.504, 23.118], [8.43, 6.006, 23.117], [4.62, 2.511, 24.645], [0.322, 0.678, 18.787], [2.893, 2.529, 21.009], [2.896, 9.634, 20.962], [9.54, 4.253, 22.833], [8.24, 0.768, 18.954], [3.18, 2.51, 23.117], [7.012, 0.757, 22.633], [8.18, 2.433, 20.927], [5.765, 4.259, 24.22], [9.49, 2.378, 19.104], [7.01, 4.259, 22.634], [5.686, 5.921, 20.343], [1.762, 0.76, 22.632], [9.541, 7.756, 22.83], [6.741, 7.854, 20.522], [8.122, 6.019, 20.866], [2.844, 5.992, 21.029], [6.805, 0.726, 20.51], [8.284, 5.936, 17.228], [4.291, 7.759, 22.83], [9.872, 9.505, 24.644], [1.552, 0.775, 20.552], [3.137, 4.275, 19.112], [6.497, 6.931, 17.317], [5.451, 8.02, 18.844], [2.812, 7.778, 19.215], [3.979, 6.138, 19.328], [10.318, 8.431, 13.134], [8.149, 9.475, 20.894], [1.676, 6.74, 13.002], [9.241, 7.638, 15.286], [7.197, 3.352, 16.666], [4.414, 9.347, 15.165], [6.383, 5.015, 12.525], [4.434, 6.333, 17.418], [0.353, 9.528, 20.654], [1.593, 1.494, 16.161], [4.006, 5.432, 15.712], [5.768, 3.686, 18.638], [0.719, 4.175, 16.596], [3.307, 9.59, 17.333], [1.387, 10.282, 17.175], [3.324, 0.778, 14.181], [2.877, 0.918, 19.044], [5.855, 0.327, 13.343], [0.59, 1.128, 13.797], [0.28, 5.757, 15.504]]}, "structure_after_r2SCAN": {"cell_angstrom": [10.5, 10.5, 30.0], "elements": "Si Si O O O O Si Si O Si Si Si O O Si O O O O O Si Si Si O Si Si O O Si Si O Si O O O O O Si Si O O O O O O O O O O O Si O Si O O O Si O O O Si O O O O O O O O Si Si O O O O O O O O Hf Hf O Hf Hf O O Hf O O Hf Hf O O O Hf O O O O O O O Hf O O Hf Hf Hf Hf O O Hf Hf O O O Hf Hf O O O O O O Hf O O Hf Hf O O O O Hf O O Hf O O O Hf O Hf O O Sn O O Ac Ac Ac Ac O O O O Sn O Sn O Sn O O O O O", "tags": "0101000101110111110101010110000011101111000110111011010110100001100110101222221122222221122112121212111111122221122122211121221212122111112211111111111111111111111111", "positions_angstrom": [[0.085, 1.847, 6.426], [0.969, 8.014, 9.363], [5.733, 1.923, 9.089], [8.35, 1.006, 13.788], [9.48, 2.924, 5.795], [9.494, 8.159, 6.366], [8.336, 3.964, 6.422], [9.72, 1.287, 12.949], [6.788, 7.422, 6.137], [3.337, 2.652, 11.447], [6.817, 1.595, 10.211], [5.105, 0.126, 11.901], [6.843, 3.628, 5.848], [3.651, 6.707, 11.768], [4.76, 7.748, 11.368], [0.614, 5.024, 12.041], [6.272, 7.53, 11.887], [9.867, 0.198, 11.763], [8.656, 5.58, 6.318], [8.156, 6.585, 13.521], [0.212, 9.227, 6.718], [0.322, 3.578, 11.485], [4.4, 2.756, 8.694], [6.614, 2.673, 11.41], [8.275, 7.118, 6.798], [8.836, 7.133, 9.846], [1.004, 8.665, 10.882], [4.267, 8.167, 5.355], [3.259, 9.254, 6.105], [3.869, 7.798, 8.474], [1.657, 8.867, 5.994], [5.261, 3.991, 6.108], [4.269, 3.442, 12.546], [8.149, 6.049, 10.824], [10.406, 7.651, 19.156], [4.216, 2.88, 5.483], [4.394, 9.19, 12.128], [6.823, 1.318, 14.244], [7.303, 6.317, 12.217], [3.66, 3.313, 9.996], [1.594, 2.156, 5.877], [10.28, 0.24, 6.23], [2.362, 7.375, 8.901], [4.792, 8.031, 9.767], [0.294, 2.591, 20.627], [8.092, 7.309, 8.418], [8.319, 1.648, 9.625], [9.699, 2.783, 12.38], [1.741, 2.71, 11.62], [3.715, 9.208, 7.676], [5.905, 3.545, 12.564], [8.91, 8.525, 10.706], [5.203, 6.975, 6.034], [3.937, 1.138, 11.443], [8.313, 3.641, 8.003], [6.487, 2.918, 13.973], [10.086, 9.102, 11.675], [0.012, 2.103, 8.028], [10.389, 6.802, 9.444], [4.516, 6.73, 7.474], [3.172, 1.799, 6.154], [5.078, 5.465, 5.409], [3.427, 1.845, 7.765], [1.582, 9.689, 15.288], [10.147, 3.577, 10.005], [3.462, 0.288, 5.598], [4.916, 3.97, 7.721], [6.358, 0.164, 10.862], [6.539, 1.123, 15.792], [9.313, 2.744, 8.896], [1.744, 0.786, 14.814], [0.502, 9.185, 8.336], [9.596, 2.898, 17.174], [4.157, 4.268, 22.966], [1.68, 2.513, 24.724], [4.489, 6.018, 24.778], [9.739, 2.511, 24.779], [1.68, 6.016, 24.725], [5.307, 0.774, 19.118], [9.222, 6.01, 19.273], [3.046, 9.515, 23.251], [6.929, 9.517, 24.723], [5.634, 7.764, 24.353], [0.382, 4.26, 24.354], [4.156, 0.766, 22.967], [1.629, 7.766, 22.765], [0.382, 7.762, 24.352], [3.42, 7.063, 14.819], [7.87, 7.824, 18.992], [0.385, 0.761, 24.354], [8.297, 9.514, 23.251], [6.614, 8.226, 16.07], [5.863, 5.285, 15.948], [9.409, 0.763, 22.966], [4.181, 2.487, 19.575], [6.879, 7.762, 22.766], [0.4, 4.637, 18.698], [1.68, 9.513, 24.724], [9.981, 9.366, 17.249], [6.931, 6.017, 24.725], [8.263, 4.096, 19.209], [5.496, 9.534, 20.962], [6.755, 4.136, 20.586], [5.508, 2.505, 21.06], [2.612, 4.076, 16.233], [1.24, 7.713, 20.707], [1.461, 4.308, 20.609], [3.045, 6.018, 23.251], [5.632, 0.764, 24.353], [4.488, 9.514, 24.778], [6.927, 2.513, 24.723], [4.005, 9.617, 19.409], [9.354, 9.455, 19.23], [9.74, 6.012, 24.776], [1.629, 4.265, 22.768], [0.209, 5.888, 20.882], [8.296, 2.511, 23.252], [8.296, 6.012, 23.251], [4.486, 2.518, 24.779], [0.246, 0.683, 18.892], [2.778, 2.538, 21.154], [2.778, 9.638, 21.097], [9.407, 4.26, 22.967], [8.142, 0.76, 19.095], [3.046, 2.517, 23.251], [6.879, 0.764, 22.767], [8.065, 2.432, 21.064], [5.631, 4.266, 24.354], [9.39, 2.367, 19.22], [6.876, 4.266, 22.768], [5.578, 5.927, 20.476], [1.629, 0.767, 22.766], [9.407, 7.763, 22.964], [6.642, 7.86, 20.645], [8.018, 6.035, 20.997], [2.738, 6.014, 21.159], [6.705, 0.726, 20.641], [8.186, 5.947, 17.348], [4.158, 7.766, 22.964], [9.739, 9.512, 24.778], [1.448, 0.791, 20.674], [3.071, 4.288, 19.278], [6.41, 6.957, 17.422], [5.355, 8.034, 18.978], [2.712, 7.796, 19.354], [3.881, 6.162, 19.462], [10.257, 8.451, 13.132], [8.039, 9.476, 21.032], [1.683, 6.794, 12.978], [9.185, 7.613, 15.311], [7.132, 3.408, 16.734], [4.373, 9.459, 15.223], [6.318, 5.055, 12.452], [4.325, 6.361, 17.562], [0.237, 9.551, 20.771], [1.452, 1.542, 16.284], [3.891, 5.498, 15.841], [5.705, 3.668, 18.792], [0.658, 4.121, 16.718], [3.195, 9.636, 17.459], [1.272, 10.283, 17.248], [3.236, 0.89, 14.302], [2.797, 0.94, 19.205], [5.789, 0.392, 13.379], [0.505, 1.199, 13.894], [0.198, 5.654, 15.599]]}, "run_times": ["melt and quench of 2 cells with the learned potential PET-MAD, 64 runs (166 atoms): 2,729 to 7,114 s each on 4 vCPUs (AMD EPYC, Intel Xeon).", "r²SCAN relaxation, 127 runs (166 atoms): 375 to 3,554 s each on 16 vCPUs (AMD EPYC, Intel Xeon).", "HSE06 single point, 3 runs (166 atoms): 745 to 1,917 s each on 16 vCPUs (AMD EPYC, Intel Xeon)."]}